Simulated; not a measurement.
{"material": "amorphous In₅₅Zn₃₅W₁₀ oxide", "family": "amorphous oxide semiconductors", "design": {"base": "In", "second": "Zn", "second_percent": 35, "third": "W", "third_percent": 10, "fourth": null, "fourth_percent": 0}, "nominal_atomic_percent": {"In": 22.22, "O": 59.6, "W": 4.04, "Zn": 14.14}, "method": "One cell of this glass, which learned potentials quenched from the melt and DFT then relaxed. One cell's values scatter about the glass's. Springs kept the hot anions from pairing. So fast a quench leaves more disorder than a real glass has, and the composition may really crystallise or unmix. VASP then calculated the cells in r²SCAN+rVV10 at one k-point, without spin. A cell counts as relaxed if no force is over 0.15 eV/Å. A learned potential proposes how the ions follow a strain or a field, and directions in which it slides are pinned. That can leave one cell's modulus a fifth too high. The moduli are Voigt's averages, an upper bound. Neighbours are counted within 1.32 times the cation's usual distance to its three nearest anions, and their means are over the cations. The mean bond length averages each kind of bond's median. The formation energy is from the elements' crystals and molecules, whose runs had their own cutoff and k-meshes, with no correction. The electrons' responses are plain r²SCAN's. ε∞ is from our DFT code, by perturbation theory on a 3×3×3 mesh, with the cells as VASP had relaxed them. The ions' part of κ is VASP's, with Born charges from a finite field at one k-point. The spectrum is VASP's, of independent electrons on a 3×3×3 mesh, with the empty bands raised by HSE06's shift. Tauc's line is fitted where α is 30,000 to 200,000 per cm, and no gap is given where it ends well below the cells' lowest transitions. The index is at 633 nm, from our DFT code's ε∞, with that spectrum's dispersion.", "check_against_measurements": {"summary": "Against measurements on dense films and bulk glasses of oxides and oxynitrides, this method's mean error, and its root-mean-square error in a change, were: density 1% low and 5% (45 cases); Young's modulus 18% low and 21% (29 cases); index 1% high and 3% (34 cases); dielectric constant κ 3% low and 37% (76 cases); Tauc gap 13% low and 23% (31 cases, and 1 with no value). Over amorphous materials of all sorts, they were 1% high and 2% for 50 bond lengths, and 1% high and 13% for 53 coordination numbers. No formation energy or thermal conductivity was compared. Those cases had ε∞ from VASP's finite field at one k-point, so the index and κ with our DFT code's ε∞ haven't been compared with measurements.", "properties": {"density": {"bar": "met", "least_change_taken_as_resolved": "12%"}, "Young's modulus": {"bar": "missed, with an error in a change of 21% (23% among films), against a bar of 11% and 64% for predicting no change", "least_change_taken_as_resolved": "26%"}, "refractive index": {"bar": "missed, with an error in a change of 4.1% among films, against a bar of 3.5% and 19% for predicting no change", "least_change_taken_as_resolved": "7%"}, "dielectric constant κ": {"bar": "missed, with an error in a change of 37% (45% among films), against a bar of 15% and 90% for predicting no change", "least_change_taken_as_resolved": "57%"}, "mean bond length": {"bar": "missed, with an error in a change of 2.7% among films, against a bar of 2% and 22% for predicting no change", "least_change_taken_as_resolved": "4%"}, "mean coordination number": {"bar": "missed, with an error in a change of 13% (15% among films), against a bar of 10% and 69% for predicting no change", "least_change_taken_as_resolved": "17%"}}}, "atoms_in_the_cell": {"In": 22, "O": 59, "W": 4, "Zn": 14}, "density_g_per_cm3": 6.313, "youngs_modulus_gpa": 82.812, "mean_coordination": 4.95, "mean_bond_length_angstrom": 2.064, "formation_energy_ev_per_atom": -1.761, "static_dielectric_constant": 15.097, "refractive_index": 2.12, "tauc_gap_ev": 2.493, "bulk_modulus_gpa": 89.161, "shear_modulus_gpa": 30.78, "electronic_dielectric_constant": 4.239, "hse06_gap_between_levels_at_gamma_ev": 2.473, "failures": [], "structure_from_the_learned_potential": {"cubic_cell_side_angstrom": 11.051, "positions_angstrom": {"In": [[9.492, 1.537, 0.96], [6.694, 6.561, 0.645], [8.305, 4.971, 8.59], [4.545, 3.028, 7.374], [4.027, 8.972, 6.343], [10.62, 2.521, 4.034], [3.034, 5.821, 0.843], [10.2, 4.756, 0.873], [7.802, 4.328, 3.306], [10.609, 2.875, 9.184], [6.234, 8.922, 2.993], [6.975, 9.984, 8.124], [9.538, 7.17, 3.105], [2.488, 0.432, 4.074], [4.132, 1.102, 9.86], [10.156, 9.152, 8.271], [6.471, 10.137, 0.069], [3.892, 8.551, 9.749], [0.586, 6.461, 9.364], [10.889, 6.074, 6.217], [1.69, 0.659, 7.127], [9.41, 9.292, 0.315]], "O": [[3.636, 1.087, 7.8], [5.216, 2.94, 9.441], [1.262, 5.255, 7.529], [0.971, 3.313, 2.583], [4.212, 5.014, 7.96], [5.032, 5.337, 4.855], [5.903, 8.726, 9.622], [10.04, 4.986, 9.769], [2.867, 5.886, 2.976], [2.882, 7.092, 5.35], [10.92, 7.517, 4.723], [5.534, 1.657, 0.667], [6.275, 7.191, 6.391], [2.201, 0.986, 1.952], [5.423, 6.888, 2.611], [10.989, 8.373, 10.251], [10.178, 0.759, 2.979], [6.895, 3.782, 7.543], [6.855, 10.894, 3.632], [11.045, 6.082, 2.18], [1.398, 5.295, 10.844], [8.117, 11.019, 1.062], [8.558, 9.712, 9.472], [9.302, 3.294, 2.247], [6.088, 2.244, 5.863], [8.895, 6.235, 7.034], [0.973, 2.472, 7.841], [0.097, 2.83, 0.246], [0.451, 10.7, 8.412], [9.833, 9.104, 2.383], [8.585, 2.79, 4.875], [8.47, 8.848, 6.822], [1.041, 1.44, 5.158], [5.986, 3.453, 2.977], [4.417, 1.086, 3.963], [7.37, 8.452, 1.125], [3.239, 7.819, 0.49], [1.943, 9.631, 3.02], [5.022, 5.28, 0.387], [2.335, 10.068, 5.733], [8.437, 5.891, 4.588], [4.685, 8.47, 4.377], [0.277, 4.365, 5.009], [8.733, 2.45, 10.223], [3.328, 3.269, 5.681], [3.255, 3.618, 1.378], [6.146, 0.352, 9.48], [8.315, 5.78, 1.735], [7.855, 8.291, 4.232], [10.891, 10.937, 0.438], [3.045, 10.34, 10.506], [2.303, 1.964, 10.475], [8.05, 0.863, 7.154], [9.326, 3.332, 7.465], [5.024, 10.035, 1.643], [5.686, 10.12, 6.552], [6.971, 5.851, 9.776], [0.205, 7.588, 7.644], [3.232, 7.977, 7.944]], "W": [[4.221, 6.607, 4.016], [1.867, 2.515, 1.088], [7.894, 7.365, 5.867], [7.891, 2.518, 6.561]], "Zn": [[1.116, 10.33, 10.183], [1.089, 5.124, 3.421], [2.956, 6.164, 7.221], [0.329, 10.377, 2.264], [5.242, 3.482, 1.166], [5.835, 0.398, 5.224], [5.272, 4.961, 9.474], [4.72, 3.104, 4.4], [1.565, 3.586, 6.379], [3.151, 9.532, 1.442], [8.642, 10.625, 3.062], [6.881, 2.091, 10.04], [1.462, 8.544, 4.69], [5.566, 0.839, 2.39]]}}, "structure_relaxed_by_dft": {"cubic_cell_side_angstrom": 11.044, "positions_angstrom": {"In": [[9.485, 1.537, 0.963], [6.691, 6.563, 0.646], [8.289, 4.957, 8.591], [4.555, 3.029, 7.369], [4.025, 8.945, 6.33], [10.621, 2.524, 4.025], [3.025, 5.812, 0.841], [10.195, 4.752, 0.875], [7.793, 4.327, 3.304], [10.608, 2.878, 9.18], [6.225, 8.921, 2.995], [6.977, 10.005, 8.111], [9.529, 7.172, 3.1], [2.494, 0.432, 4.074], [4.135, 1.109, 9.861], [10.146, 9.141, 8.271], [6.47, 10.139, 0.067], [3.893, 8.547, 9.741], [0.58, 6.449, 9.356], [10.865, 6.061, 6.221], [1.694, 0.657, 7.118], [9.401, 9.289, 0.321]], "O": [[3.634, 1.092, 7.802], [5.212, 2.952, 9.441], [1.244, 5.24, 7.535], [0.967, 3.337, 2.579], [4.206, 5.011, 7.943], [5.037, 5.286, 4.829], [5.902, 8.73, 9.607], [10.028, 4.987, 9.768], [2.856, 5.897, 2.974], [2.909, 7.075, 5.36], [10.933, 7.487, 4.709], [5.531, 1.651, 0.658], [6.241, 7.192, 6.371], [2.185, 0.998, 1.956], [5.433, 6.874, 2.62], [10.953, 8.343, 10.243], [10.178, 0.762, 2.977], [6.889, 3.783, 7.522], [6.854, 10.886, 3.637], [11.038, 6.094, 2.167], [1.4, 5.27, 10.828], [8.108, 11.018, 1.069], [8.552, 9.725, 9.471], [9.294, 3.294, 2.246], [6.09, 2.229, 5.877], [8.872, 6.226, 7.03], [0.969, 2.461, 7.837], [0.095, 2.818, 0.246], [0.452, 10.686, 8.4], [9.829, 9.105, 2.392], [8.587, 2.793, 4.87], [8.454, 8.844, 6.819], [1.035, 1.431, 5.152], [6.001, 3.407, 2.96], [4.418, 1.088, 3.955], [7.374, 8.449, 1.125], [3.254, 7.805, 0.491], [1.952, 9.624, 3.018], [5.018, 5.286, 0.39], [2.336, 10.061, 5.733], [8.437, 5.889, 4.584], [4.663, 8.466, 4.354], [0.268, 4.361, 5.009], [8.728, 2.457, 10.223], [3.326, 3.247, 5.68], [3.262, 3.627, 1.399], [6.142, 0.365, 9.467], [8.31, 5.777, 1.733], [7.845, 8.279, 4.228], [10.88, 10.926, 0.437], [3.046, 10.335, 10.502], [2.32, 1.988, 10.468], [8.061, 0.838, 7.14], [9.309, 3.317, 7.473], [5.027, 10.032, 1.639], [5.673, 10.107, 6.55], [6.966, 5.864, 9.771], [0.201, 7.583, 7.632], [3.218, 7.971, 7.944]], "W": [[4.222, 6.584, 4.013], [1.861, 2.531, 1.09], [7.874, 7.358, 5.866], [7.889, 2.499, 6.548]], "Zn": [[1.123, 10.361, 10.175], [1.077, 5.153, 3.433], [2.94, 6.155, 7.221], [0.338, 10.369, 2.267], [5.24, 3.482, 1.15], [5.819, 0.389, 5.22], [5.259, 4.973, 9.465], [4.718, 3.113, 4.386], [1.565, 3.576, 6.372], [3.155, 9.523, 1.443], [8.643, 10.619, 3.072], [6.881, 2.101, 10.04], [1.457, 8.545, 4.69], [5.589, 0.856, 2.389]]}}, "run_times": ["r²SCAN response to a field in our DFT code, 4 runs (99 atoms): 30 to 35 s each on one H100."]}